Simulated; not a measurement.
{"formula": "IrSb3S6", "space_group": "P2_1/m", "property": "Mössbauer parameters", "of": {"nucleus": "193Ir"}, "method": {"name": "r²SCAN+rVV10", "program": "dft", "known_error": "These runs use's own PAW data, which differ from the ground state's."}, "notes": ["Spin–orbit coupling is left out, which can move the gradients at and beside Ir and Sb. In our tests it moved some heavy elements' by next to nothing, and Bi's in Bi₂Se₃ by over half.", "Where the asymmetry is near 1, the signs and Vzz's axis say little.", "The remaining notes are on the crystal's structure and ground state.", "Without spin–orbit coupling, a narrow gap in r²SCAN+rVV10 of a compound of Sb, Te, Hg or Tl can be too wide as well as too narrow."], "structure": {"cell": {"a": 8.81, "b": 3.704, "c": 13.868, "beta": 92.99}, "sites": [["Ir", "2e", 0.1659, 0.25, 0.0427], ["Sb", "2e", 0.3196, 0.25, 0.5308], ["Sb", "2e", 0.4943, 0.25, 0.8523], ["Sb", "2e", 0.9654, 0.25, 0.2831], ["S", "2e", 0.3201, 0.25, 0.1878], ["S", "2e", 0.5873, 0.25, 0.5921], ["S", "2e", 0.6763, 0.25, 0.0049], ["S", "2e", 0.692, 0.25, 0.3196], ["S", "2e", 0.9578, 0.25, 0.6038], ["S", "2e", 0.9874, 0.25, 0.9098]], "relaxed_in": "r²SCAN+rVV10", "starting_structure": "a calculated one from the Alexandria database"}, "values": {"sites": {"Ir": {"isomer_shift_mm_per_s": -0.72, "quadrupole_splitting_mm_per_s": -2.11, "Vzz_1e21_V_per_m2": -12.4, "asymmetry": 0.81, "Vzz_axis": "towards a neighbouring S"}}}, "ground_state": {"method": "r²SCAN+rVV10", "program": "dft", "energy_above_hull_meV_per_atom": 60, "magnetic_order": "none"}, "notes_on_the_results": {"notes": ["The parameters are for atoms at rest. Velocities are for the γ ray of 73 keV. The splitting has the sign of eQVzz, for the ground level's tabulated quadrupole moment Q of +751 mb (Stone, IAEA, INDC(NDS)-0833, 2021).", "By Löwdin's projections in the DFT code, Ir's d orbitals hold 7.85 electrons, and dxy + dx²−y² − (dxz + dyz)/2 − dz² is +0.02, with z along the axis of Vzz. These counts move charge from anions to cations, so they compare only between sites with like neighbours, and to about 0.03 electron. A positive imbalance makes Vzz more positive, but uneven p orbitals, which aren't counted, often outweigh it.", "The isomer shift is against Ir metal, from the density at the nucleus by a straight line that is fitted to the measured shifts of 7 sites. So few sites make the known error itself unsure, and five of them are complex ions, which we calculated in salts of our own choice."]}, "run_times": {"this_property": ["r²SCAN+rVV10 single point with electric field gradients (20 atoms, 84 k-points): 37 s on 4 vCPUs (Intel Xeon).", "r²SCAN+rVV10 single point (20 atoms, 84 k-points): 22 s on 16 vCPUs (AMD EPYC).", "Together these used 8.3 vCPU-minutes."]}}